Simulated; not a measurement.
{"pair": "Cr–Pb", "atomic_numbers": [24, 82], "series": ["Short-range repulsion between Cr and another atom", "Short-range repulsion between Pb and another atom"], "about": "The energy of two neutral atoms as they're pushed together, over that of the separate atoms in the same method. It sets how an ion scatters and slows in plasma etching, sputtering and implantation. Each value is that of the lowest electronic state found with the nuclei at rest. A real collision can be too fast to stay in that state, and can eject electrons, and in a solid the neighbours change the last few eV.", "method": "All-electron calculations in PySCF, spin-unrestricted, with scalar relativity (spin-free X2C), Gaussian nuclei, density fitting and no spin–orbit coupling. The basis is Dyall's uncontracted all-electron triple-zeta one, to which we added even-tempered diffuse functions, and d and f functions in its gaps. It has no counterpoise correction. Of the functionals, r²SCAN is the main one, and only ωB97M-V has a term for dispersion.", "search": "At each distance r²SCAN searched the spins and the numbers of filled σ, π, δ and φ orbitals, in the like double-zeta basis, with real orbitals and the symmetry C2v. It moved one electron at a time, tried the neighbouring distances' configurations and orbitals, and tried opposite spins on the two atoms. The other methods ranked up to twelve of its configurations within 2 eV of its lowest, in that basis. Its own lowest few and each of theirs were then run in the triple-zeta basis, where each method gives its lowest. They all start from r²SCAN's orbitals, so they can miss a state that it puts higher or lacks, as where Hartree–Fock would part the two spins further, or slide into another of the same symmetry. No solution's stability was tested, so one may be a saddle point, and too high. For each free atom, up to eight within 2 eV were run in every method. A d-block atom was also run from every high-spin filling of its s and d orbitals, and of their hybrids. Under about 100 eV, Hartree–Fock then made a like search of its own for the pair, and gives the lower of its two results. MP2 and CCSD(T) weren't run on that search's states.", "correlated_methods": "CCSD(T) is unrestricted MP2 in the triple-zeta basis, plus the difference between CCSD(T) and MP2 in the double-zeta one, without its highest empty orbitals. For the pair it's the lowest over the configurations that are lowest in r²SCAN, ωB97M-V or MP2. A run with an amplitude over 0.6 has broken down, and isn't counted, for the pair or for an atom. CCSD(T) also needs the same Hartree–Fock determinant in both bases. So under 100 eV it isn't given where a jump in the difference between their MP2 correlation energies suggests otherwise, as at about 0.2% of points. MP2 and CCSD(T) correlate the outer 34 of the 106 electrons, and are given only at distances where a gap still lies between those and the rest. In MP2 tests of four heavy pairs that freeze shallow shells, that raised the repulsion by up to 4% at 20 to 110 eV, and by up to 16% at a few eV.", "formulas": "ZBL, Kr–C and Molière aren't calculations of this pair. They're the general screened Coulomb formulas that simulators of sputtering and implantation use, with the last two on Firsov's screening length, as in SDTrimSP's manual (Mutzke et al., report IPP 2019-02).", "numerical_checks": "A sample of 89 pairs was searched again, about twice as widely. Atoms with open d shells are the hardest to search, and there is one such atom in 39 of those pairs, and two in 14. Of the sample's 1845 distances, the second search was over 0.05 eV lower at 5 (at worst by 0.08 eV, for Mg–La at 2.2 Å, or 4% of its energy of 2.11 eV), and the first at 4 (at worst by 0.12 eV, for Br–Zr at 2 Å, or 7.1% of its energy of -1.67 eV). At 24 test geometries of 12 pairs, a much finer grid, exact integrals on the same density, and dropping fewer nearly dependent functions each moved r²SCAN's repulsion by at most 0.004 eV, and at most 0.7%.", "lab_check": "This sort of pair hasn't been checked against measurements, which we have only for pairs of noble gases. Pairs of noble gases missed our check against 26 curves of 14 pairs, which were fitted to the scattering of fast beams between 1954 and 1974, and mostly come from one review (Leonas, Sov. Phys. Usp. 15, 266 (1973)). At the middles of those curves, from 0.4 to 78 eV, r²SCAN's closest approach is off by a mean 5.4% (the mark was 5%, the signed mean is +3.7% and the worst 13%), CCSD(T)'s by 5.4% and the ZBL formula's by 9.7%. In its changes between pairs, of a mean 0.61 Å, r²SCAN is off by 21% (the mark was a third), with the right sign in 219 of the 222 over 0.1 Å.", "doubts": ["All the methods lack spin–orbit coupling, which is strong in Pb. In rough tests of six pairs with W, Pt, Pb or Bi (smeared r²SCAN without spin, in the double-zeta basis), it raised the repulsion by 8 to 48% at 2 to 5 eV, and moved it by up to 5% near 35 eV, and by at most 0.6% over 200 eV. So the last few eV are probably too low, and the free atom's spin needn't be the real one's.", "Some of these results are doubtful; see the notes after them."], "free_atoms_in_r²SCAN": {"Cr": {"spin": 6, "highest_filled_level_eV": -3.82}, "Pb": {"spin": 2, "highest_filled_level_eV": -4.2}}, "energies_eV": [{"distance_Å": 0.3, "r²SCAN": 10864.1, "LDA": 10839.4, "PBE0": 10857.9, "ωB97M-V": 10862.9, "Hartree–Fock": 10876.3, "ZBL": 11643.9, "Kr–C": 10665.0, "Molière": 11462.7}, {"distance_Å": 0.35, "r²SCAN": 7212.3, "LDA": 7192.0, "PBE0": 7207.2, "ωB97M-V": 7210.9, "Hartree–Fock": 7222.3, "ZBL": 7775.0, "Kr–C": 7080.3, "Molière": 7977.3}, {"distance_Å": 0.4, "r²SCAN": 4921.7, "LDA": 4905.6, "PBE0": 4917.8, "ωB97M-V": 4920.6, "Hartree–Fock": 4928.5, "ZBL": 5374.9, "Kr–C": 4856.3, "Molière": 5721.4}, {"distance_Å": 0.45, "r²SCAN": 3480.7, "LDA": 3467.0, "PBE0": 3477.7, "ωB97M-V": 3480.1, "Hartree–Fock": 3487.3, "MP2": 3480.8, "ZBL": 3820.1, "Kr–C": 3419.9, "Molière": 4191.9}, {"distance_Å": 0.5, "r²SCAN": 2531.6, "LDA": 2519.7, "PBE0": 2529.4, "ωB97M-V": 2531.7, "Hartree–Fock": 2538.4, "MP2": 2532.8, "CCSD(T)": 2533.7, "ZBL": 2776.8, "Kr–C": 2461.5, "Molière": 3119.8}, {"distance_Å": 0.6, "r²SCAN": 1388.2, "LDA": 1378.7, "PBE0": 1386.6, "ωB97M-V": 1388.3, "Hartree–Fock": 1395.4, "MP2": 1388.9, "CCSD(T)": 1390.0, "ZBL": 1546.2, "Kr–C": 1343.6, "Molière": 1786.6}, {"distance_Å": 0.7, "r²SCAN": 785.0, "LDA": 777.7, "PBE0": 783.9, "ωB97M-V": 785.2, "Hartree–Fock": 791.4, "MP2": 785.1, "CCSD(T)": 786.2, "ZBL": 907.5, "Kr–C": 773.3, "Molière": 1055.1}, {"distance_Å": 0.8, "r²SCAN": 467.4, "LDA": 461.5, "PBE0": 466.7, "ωB97M-V": 467.7, "Hartree–Fock": 474.0, "MP2": 466.8, "CCSD(T)": 468.2, "ZBL": 553.8, "Kr–C": 462.6, "Molière": 636.7}, {"distance_Å": 0.9, "r²SCAN": 292.8, "LDA": 287.6, "PBE0": 292.3, "ωB97M-V": 292.9, "Hartree–Fock": 299.5, "MP2": 291.6, "CCSD(T)": 293.3, "ZBL": 348.6, "Kr–C": 284.6, "Molière": 390.4}, {"distance_Å": 1.0, "r²SCAN": 191.1, "LDA": 186.5, "PBE0": 190.6, "ωB97M-V": 191.0, "Hartree–Fock": 197.7, "MP2": 189.5, "CCSD(T)": 191.2, "ZBL": 225.1, "Kr–C": 178.7, "Molière": 242.4}, {"distance_Å": 1.1, "r²SCAN": 127.7, "LDA": 123.5, "PBE0": 127.5, "ωB97M-V": 127.7, "Hartree–Fock": 134.3, "MP2": 126.2, "CCSD(T)": 128.0, "ZBL": 148.6, "Kr–C": 114.0, "Molière": 152.0}, {"distance_Å": 1.2, "r²SCAN": 85.9, "LDA": 82.19, "PBE0": 86.18, "ωB97M-V": 86.17, "Hartree–Fock": 91.32, "MP2": 84.74, "CCSD(T)": 86.33, "ZBL": 100.1, "Kr–C": 73.62, "Molière": 96.16}, {"distance_Å": 1.3, "r²SCAN": 57.48, "LDA": 54.29, "PBE0": 57.81, "ωB97M-V": 57.95, "Hartree–Fock": 61.89, "MP2": 56.57, "CCSD(T)": 57.87, "ZBL": 68.68, "Kr–C": 47.98, "Molière": 61.24}, {"distance_Å": 1.4, "r²SCAN": 38.16, "LDA": 35.33, "PBE0": 38.47, "ωB97M-V": 38.37, "Hartree–Fock": 41.76, "MP2": 37.26, "CCSD(T)": 38.22, "ZBL": 47.9, "Kr–C": 31.5, "Molière": 39.24}, {"distance_Å": 1.5, "r²SCAN": 24.9, "LDA": 22.68, "PBE0": 25.28, "ωB97M-V": 25.29, "Hartree–Fock": 28.34, "MP2": 25.33, "CCSD(T)": 25.1, "ZBL": 33.91, "Kr–C": 20.81, "Molière": 25.27}, {"distance_Å": 1.6, "r²SCAN": 16.05, "LDA": 14.15, "PBE0": 16.44, "ωB97M-V": 16.58, "Hartree–Fock": 19.25, "MP2": 16.54, "CCSD(T)": 16.26, "ZBL": 24.33, "Kr–C": 13.81, "Molière": 16.34}, {"distance_Å": 1.8, "r²SCAN": 6.216, "LDA": 4.672, "PBE0": 6.598, "ωB97M-V": 6.692, "Hartree–Fock": 8.958, "MP2": 6.736, "CCSD(T)": 6.394, "ZBL": 12.99, "Kr–C": 6.164, "Molière": 6.915}, {"distance_Å": 2.0, "r²SCAN": 1.885, "LDA": 0.657, "PBE0": 2.217, "ωB97M-V": 2.266, "Hartree–Fock": 3.911, "MP2": 2.375, "CCSD(T)": 2.053, "ZBL": 7.21, "Kr–C": 2.787, "Molière": 2.962}, {"distance_Å": 2.2, "r²SCAN": 0.054, "LDA": -1.021, "PBE0": 0.326, "ωB97M-V": 0.216, "Hartree–Fock": 1.437, "MP2": 0.296, "CCSD(T)": 0.118, "ZBL": 4.125, "Kr–C": 1.273, "Molière": 1.282}, {"distance_Å": 2.4, "r²SCAN": -0.799, "LDA": -1.813, "PBE0": -0.69, "ωB97M-V": -0.792, "Hartree–Fock": 0.261, "MP2": -0.629, "CCSD(T)": -0.83, "ZBL": 2.415, "Kr–C": 0.587, "Molière": 0.559}], "closest_approach": {"about": "The turning point of a head-on collision with that energy in the centre-of-mass frame, by interpolating each method's energies.", "values": [{"energy_eV": 1, "distance_Å": {"r²SCAN": 2.077, "LDA": 1.974, "PBE0": 2.113, "ωB97M-V": 2.106, "Hartree–Fock": 2.253, "MP2": 2.114, "CCSD(T)": 2.09, "ZBL": 2.744, "Kr–C": 2.262, "Molière": 2.26}, "formulas'_errors_in_%_of_r²SCAN's_distance": {"ZBL": 32.1, "Kr–C": 8.9, "Molière": 8.8}, "of_the_methods_but_Hartree–Fock": {"spread_in_%_of_r²SCAN's_distance": 6.7, "against_ZBL": "all stop the atoms closer together"}}, {"energy_eV": 3, "distance_Å": {"r²SCAN": 1.93, "LDA": 1.864, "PBE0": 1.949, "ωB97M-V": 1.954, "Hartree–Fock": 2.059, "MP2": 1.961, "CCSD(T)": 1.94, "ZBL": 2.318, "Kr–C": 1.981, "Molière": 1.997}, "formulas'_errors_in_%_of_r²SCAN's_distance": {"ZBL": 20.1, "Kr–C": 2.7, "Molière": 3.5}, "of_the_methods_but_Hartree–Fock": {"spread_in_%_of_r²SCAN's_distance": 5.0, "against_ZBL": "all stop the atoms closer together"}}, {"energy_eV": 10, "distance_Å": {"r²SCAN": 1.703, "LDA": 1.668, "PBE0": 1.711, "ωB97M-V": 1.714, "Hartree–Fock": 1.772, "MP2": 1.714, "CCSD(T)": 1.707, "ZBL": 1.887, "Kr–C": 1.68, "Molière": 1.714}, "formulas'_errors_in_%_of_r²SCAN's_distance": {"ZBL": 10.8, "Kr–C": -1.4, "Molière": 0.7}, "of_the_methods_but_Hartree–Fock": {"spread_in_%_of_r²SCAN's_distance": 2.7, "against_ZBL": "all stop the atoms closer together"}}, {"energy_eV": 30, "distance_Å": {"r²SCAN": 1.457, "LDA": 1.437, "PBE0": 1.46, "ωB97M-V": 1.459, "Hartree–Fock": 1.485, "MP2": 1.456, "CCSD(T)": 1.458, "ZBL": 1.536, "Kr–C": 1.412, "Molière": 1.461}, "formulas'_errors_in_%_of_r²SCAN's_distance": {"ZBL": 5.5, "Kr–C": -3.1, "Molière": 0.3}, "of_the_methods_but_Hartree–Fock": {"spread_in_%_of_r²SCAN's_distance": 1.5, "against_ZBL": "all stop the atoms closer together"}}, {"energy_eV": 100, "distance_Å": {"r²SCAN": 1.162, "LDA": 1.152, "PBE0": 1.162, "ωB97M-V": 1.162, "Hartree–Fock": 1.176, "MP2": 1.158, "CCSD(T)": 1.163, "ZBL": 1.2, "Kr–C": 1.13, "Molière": 1.191}, "formulas'_errors_in_%_of_r²SCAN's_distance": {"ZBL": 3.3, "Kr–C": -2.7, "Molière": 2.6}, "of_the_methods_but_Hartree–Fock": {"spread_in_%_of_r²SCAN's_distance": 0.9, "against_ZBL": "all stop the atoms closer together"}}, {"energy_eV": 300, "distance_Å": {"r²SCAN": 0.895, "LDA": 0.891, "PBE0": 0.894, "ωB97M-V": 0.895, "Hartree–Fock": 0.9, "MP2": 0.894, "CCSD(T)": 0.895, "ZBL": 0.934, "Kr–C": 0.889, "Molière": 0.955}, "formulas'_errors_in_%_of_r²SCAN's_distance": {"ZBL": 4.4, "Kr–C": -0.6, "Molière": 6.8}, "of_the_methods_but_Hartree–Fock": {"spread_in_%_of_r²SCAN's_distance": 0.5, "against_ZBL": "all stop the atoms closer together"}}, {"energy_eV": 1000, "distance_Å": {"r²SCAN": 0.657, "LDA": 0.655, "PBE0": 0.656, "ωB97M-V": 0.657, "Hartree–Fock": 0.658, "MP2": 0.657, "CCSD(T)": 0.657, "ZBL": 0.681, "Kr–C": 0.652, "Molière": 0.71}, "formulas'_errors_in_%_of_r²SCAN's_distance": {"ZBL": 3.7, "Kr–C": -0.6, "Molière": 8.2}, "of_the_methods_but_Hartree–Fock": {"spread_in_%_of_r²SCAN's_distance": 0.3, "against_ZBL": "all stop the atoms closer together"}}, {"energy_eV": 3000, "distance_Å": {"r²SCAN": 0.473, "LDA": 0.4723, "PBE0": 0.4729, "ωB97M-V": 0.473, "Hartree–Fock": 0.4734, "MP2": 0.4732, "ZBL": 0.4876, "Kr–C": 0.4696, "Molière": 0.507}, "formulas'_errors_in_%_of_r²SCAN's_distance": {"ZBL": 3.1, "Kr–C": -0.7, "Molière": 7.1}, "of_the_methods_but_Hartree–Fock": {"spread_in_%_of_r²SCAN's_distance": 0.2, "against_ZBL": "all stop the atoms closer together"}}]}, "momentum_transfer_cross_section": {"about": "The classical scattering integral of 1 − cos θ over the impact area, at that energy in the centre-of-mass frame, by our own quadrature. A calculated curve counts only where it's positive, so the pair's attraction is left out. The nuclear stopping is the energy that the moving atom loses to one at rest, integrated over the impact area, and so is that area times half its loss in a head-on collision. It's for the elements' mean masses, and leaves out electronic stopping.", "values": [{"energy_eV": 100, "area_Å²": {"r²SCAN": 4.93, "LDA": 4.85, "PBE0": 4.94, "ωB97M-V": 4.94, "Hartree–Fock": 5.05, "MP2": 4.9, "CCSD(T)": 4.94, "ZBL": 5.24, "Kr–C": 4.59, "Molière": 5.04}, "formulas'_errors_in_%_of_r²SCAN's_area": {"ZBL": 6.3, "Kr–C": -6.9, "Molière": 2.1}, "nuclear_stopping": {"Cr on Pb": {"energy_in_the_laboratory_eV": 125, "eV_Å²": {"r²SCAN": 198.0, "ZBL": 210.0}}, "Pb on Cr": {"energy_in_the_laboratory_eV": 498, "eV_Å²": {"r²SCAN": 789.0, "ZBL": 838.0}}}}, {"energy_eV": 300, "area_Å²": {"r²SCAN": 3.03, "LDA": 3.0, "PBE0": 3.03, "ωB97M-V": 3.03, "Hartree–Fock": 3.08, "MP2": 3.01, "CCSD(T)": 3.03, "ZBL": 3.24, "Kr–C": 2.93, "Molière": 3.33}, "formulas'_errors_in_%_of_r²SCAN's_area": {"ZBL": 7.0, "Kr–C": -3.5, "Molière": 9.9}, "nuclear_stopping": {"Cr on Pb": {"energy_in_the_laboratory_eV": 375, "eV_Å²": {"r²SCAN": 365.0, "ZBL": 390.0}}, "Pb on Cr": {"energy_in_the_laboratory_eV": 1495, "eV_Å²": {"r²SCAN": 1450.0, "ZBL": 1550.0}}}}, {"energy_eV": 1000, "area_Å²": {"r²SCAN": 1.65, "LDA": 1.64, "PBE0": 1.64, "ωB97M-V": 1.65, "Hartree–Fock": 1.65, "MP2": 1.65, "CCSD(T)": 1.65, "ZBL": 1.79, "Kr–C": 1.63, "Molière": 1.93}, "formulas'_errors_in_%_of_r²SCAN's_area": {"ZBL": 8.4, "Kr–C": -0.7, "Molière": 17.0}, "nuclear_stopping": {"Cr on Pb": {"energy_in_the_laboratory_eV": 1251, "eV_Å²": {"r²SCAN": 661.0, "ZBL": 716.0}}, "Pb on Cr": {"energy_in_the_laboratory_eV": 4985, "eV_Å²": {"r²SCAN": 2630.0, "ZBL": 2850.0}}}}, {"energy_eV": 3000, "area_Å²": {"r²SCAN": 0.895, "LDA": 0.892, "PBE0": 0.894, "ωB97M-V": 0.895, "Hartree–Fock": 0.896, "MP2": 0.895, "ZBL": 0.953, "Kr–C": 0.88, "Molière": 1.04}, "formulas'_errors_in_%_of_r²SCAN's_area": {"ZBL": 6.5, "Kr–C": -1.6, "Molière": 16.4}, "nuclear_stopping": {"Cr on Pb": {"energy_in_the_laboratory_eV": 3753, "eV_Å²": {"r²SCAN": 1080.0, "ZBL": 1150.0}}, "Pb on Cr": {"energy_in_the_laboratory_eV": 14955, "eV_Å²": {"r²SCAN": 4290.0, "ZBL": 4570.0}}}}]}, "electronic_states": {"about": "In r²SCAN. The screening is the energy as a share of the bare nuclei's repulsion. The spin is the excess of electrons with one spin over those with the other, or 2S. Where S² is well over S(S + 1), the determinant mixes several spin states, and its spin needn't be the true ground state's. Other methods' spins are given where their lowest configuration's differs. A dipole is positive if the second atom's end is. The next configuration's energy is over the lowest's, and is given only where one that was run lies within 1 eV. It has to differ in its numbers of σ, π, δ or φ electrons, or of doubly filled orbitals.", "values": [{"distance_Å": 0.3, "screening": 0.115, "electrons": "37 σ, 45 π, 20 δ, 4 φ", "spin": 2, "S²": 2.0, "highest_filled_level_eV": -2.59, "dipole_D": -3.15, "next_configuration_eV": 0.23, "starts_tried": 18}, {"distance_Å": 0.35, "screening": 0.0891, "electrons": "38 σ, 44 π, 20 δ, 4 φ", "spin": 0, "S²": 0.0, "highest_filled_level_eV": -3.5, "dipole_D": 2.92, "starts_tried": 9}, {"distance_Å": 0.4, "screening": 0.0695, "electrons": "38 σ, 44 π, 20 δ, 4 φ", "spin": 0, "S²": 0.0, "highest_filled_level_eV": -4.42, "dipole_D": 3.05, "starts_tried": 8}, {"distance_Å": 0.45, "screening": 0.0553, "electrons": "38 σ, 44 π, 20 δ, 4 φ", "spin": 0, "S²": 0.0, "highest_filled_level_eV": -4.67, "dipole_D": 1.7, "starts_tried": 6}, {"distance_Å": 0.5, "screening": 0.0447, "electrons": "38 σ, 44 π, 20 δ, 4 φ", "spin": 0, "S²": 0.49, "highest_filled_level_eV": -4.83, "dipole_D": -0.26, "next_configuration_eV": 0.43, "starts_tried": 9}, {"distance_Å": 0.6, "screening": 0.0294, "electrons": "38 σ, 44 π, 20 δ, 4 φ", "spin": 0, "S²": 0.0, "highest_filled_level_eV": -5.0, "dipole_D": -2.92, "starts_tried": 8}, {"distance_Å": 0.7, "screening": 0.0194, "electrons": "38 σ, 44 π, 20 δ, 4 φ", "spin": 0, "S²": 0.0, "highest_filled_level_eV": -4.67, "dipole_D": -2.05, "starts_tried": 8}, {"distance_Å": 0.8, "screening": 0.0132, "electrons": "38 σ, 44 π, 20 δ, 4 φ", "spin": 0, "S²": 0.0, "highest_filled_level_eV": -4.77, "dipole_D": -1.82, "starts_tried": 10}, {"distance_Å": 0.9, "screening": 0.0093, "electrons": "38 σ, 44 π, 20 δ, 4 φ", "spin": 0, "S²": 0.0, "highest_filled_level_eV": -4.89, "dipole_D": -2.17, "starts_tried": 11}, {"distance_Å": 1.0, "screening": 0.00674, "electrons": "38 σ, 44 π, 20 δ, 4 φ", "spin": 0, "S²": 0.24, "highest_filled_level_eV": -4.86, "dipole_D": -3.34, "next_configuration_eV": 0.63, "starts_tried": 18}, {"distance_Å": 1.1, "screening": 0.00496, "electrons": "38 σ, 44 π, 20 δ, 4 φ", "spin": 0, "S²": 0.94, "highest_filled_level_eV": -4.41, "dipole_D": -4.48, "spin_in_other_methods": {"Hartree–Fock": 6}, "next_configuration_eV": 0.23, "starts_tried": 25}, {"distance_Å": 1.2, "screening": 0.00364, "electrons": "39 σ, 44 π, 19 δ, 4 φ", "spin": 2, "S²": 3.2, "highest_filled_level_eV": -4.65, "dipole_D": -1.08, "spin_in_other_methods": {"LDA": 0, "ωB97M-V": 0, "Hartree–Fock": 6, "MP2": 0, "CCSD(T)": 0}, "next_configuration_eV": 0.23, "starts_tried": 41}, {"distance_Å": 1.3, "screening": 0.00264, "electrons": "39 σ, 45 π, 18 δ, 4 φ", "spin": 4, "S²": 6.45, "highest_filled_level_eV": -4.29, "dipole_D": -2.02, "spin_in_other_methods": {"LDA": 2, "ωB97M-V": 2, "Hartree–Fock": 8, "MP2": 0}, "next_configuration_eV": 0.01, "starts_tried": 44}, {"distance_Å": 1.4, "screening": 0.00189, "electrons": "39 σ, 45 π, 18 δ, 4 φ", "spin": 4, "S²": 6.32, "highest_filled_level_eV": -3.83, "dipole_D": -1.98, "spin_in_other_methods": {"LDA": 2, "PBE0": 2, "ωB97M-V": 2, "Hartree–Fock": 8, "MP2": 0, "CCSD(T)": 2}, "next_configuration_eV": 0.05, "starts_tried": 34}, {"distance_Å": 1.5, "screening": 0.00132, "electrons": "40 σ, 44 π, 18 δ, 4 φ", "spin": 4, "S²": 6.66, "highest_filled_level_eV": -4.14, "dipole_D": -0.65, "spin_in_other_methods": {"LDA": 2, "ωB97M-V": 2, "CCSD(T)": 2}, "next_configuration_eV": 0.32, "starts_tried": 33}, {"distance_Å": 1.6, "screening": 0.000906, "electrons": "40 σ, 44 π, 18 δ, 4 φ", "spin": 4, "S²": 6.64, "highest_filled_level_eV": -4.39, "dipole_D": -0.97, "next_configuration_eV": 0.93, "starts_tried": 29}, {"distance_Å": 1.8, "screening": 0.000395, "electrons": "40 σ, 44 π, 18 δ, 4 φ", "spin": 4, "S²": 6.77, "highest_filled_level_eV": -4.57, "dipole_D": -1.56, "next_configuration_eV": 0.81, "starts_tried": 29}, {"distance_Å": 2.0, "screening": 0.000133, "electrons": "40 σ, 44 π, 18 δ, 4 φ", "spin": 4, "S²": 7.02, "highest_filled_level_eV": -4.32, "dipole_D": -2.01, "spin_in_other_methods": {"Hartree–Fock": 8}, "next_configuration_eV": 0.58, "starts_tried": 29}, {"distance_Å": 2.2, "screening": 4.15e-06, "electrons": "40 σ, 44 π, 18 δ, 4 φ", "spin": 4, "S²": 7.29, "highest_filled_level_eV": -4.15, "dipole_D": -2.39, "spin_in_other_methods": {"Hartree–Fock": 8, "MP2": 8}, "next_configuration_eV": 0.15, "starts_tried": 44}, {"distance_Å": 2.4, "screening": -6.76e-05, "electrons": "41 σ, 43 π, 18 δ, 4 φ", "spin": 4, "S²": 6.91, "highest_filled_level_eV": -4.14, "dipole_D": -2.08, "spin_in_other_methods": {"Hartree–Fock": 8, "MP2": 8}, "next_configuration_eV": 0.15, "starts_tried": 36}]}, "convergence_with_the_basis": [{"distance_Å": 0.5, "r²SCAN_eV": {"double_zeta": 2577.5, "triple_zeta": 2531.6, "quadruple_zeta": 2527.4}, "triple_over_quadruple_in_%": 0.2}, {"distance_Å": 0.9, "r²SCAN_eV": {"double_zeta": 300.1, "triple_zeta": 292.8, "quadruple_zeta": 291.3}, "triple_over_quadruple_in_%": 0.5}, {"distance_Å": 1.5, "r²SCAN_eV": {"double_zeta": 25.14, "triple_zeta": 24.9, "quadruple_zeta": 24.86}, "triple_over_quadruple_in_%": 0.2}, {"distance_Å": 2.0, "r²SCAN_eV": {"double_zeta": 1.841, "triple_zeta": 1.885, "quadruple_zeta": 1.874}, "triple_over_quadruple_in_%": 0.6}], "against_VASP": {"about": "How close VASP's PAW files can come. These are other runs than those above: r²SCAN without spin and with Fermi smearing of 0.3 eV, for the pair and its atoms, so that both codes treat spin and occupations alike. The values are free energies. VASP had its PBE-made files, a cubic box of 11 Å and the stated cutoff. Its error is against PySCF with all electrons, and includes those of its frozen cores, its overlapping spheres, its cutoff and its box, and that of PySCF's basis. The box's reached 3.5% in tests with Cs, at 3 eV. VASP's error is given as a percentage only where the all-electron repulsion is over 3 eV. A null is a run that didn't converge or finish, as VASP's may not where its spheres overlap far.", "values": [{"distance_Å": 1.0, "all_electrons_eV": 186.3, "VASP_eV": {"Cr and Pb at 400 eV": 23.17, "Cr_pv and Pb_d at 400 eV": 98.56, "Cr_sv_GW and Pb_sv_GW at 900 eV": 227.9}, "error_in_%": {"Cr and Pb at 400 eV": -87.6, "Cr_pv and Pb_d at 400 eV": -47.1, "Cr_sv_GW and Pb_sv_GW at 900 eV": 22.3}}, {"distance_Å": 1.1, "all_electrons_eV": 122.9, "VASP_eV": {"Cr and Pb at 400 eV": 15.31, "Cr_pv and Pb_d at 400 eV": 62.11, "Cr_sv_GW and Pb_sv_GW at 900 eV": 139.8}, "error_in_%": {"Cr and Pb at 400 eV": -87.5, "Cr_pv and Pb_d at 400 eV": -49.5, "Cr_sv_GW and Pb_sv_GW at 900 eV": 13.7}}, {"distance_Å": 1.2, "all_electrons_eV": 81.39, "VASP_eV": {"Cr and Pb at 400 eV": 10.73, "Cr_pv and Pb_d at 400 eV": 42.11, "Cr_sv_GW and Pb_sv_GW at 900 eV": 87.46}, "error_in_%": {"Cr and Pb at 400 eV": -86.8, "Cr_pv and Pb_d at 400 eV": -48.3, "Cr_sv_GW and Pb_sv_GW at 900 eV": 7.5}}, {"distance_Å": 1.3, "all_electrons_eV": 53.45, "VASP_eV": {"Cr and Pb at 400 eV": 7.932, "Cr_pv and Pb_d at 400 eV": 30.46, "Cr_sv_GW and Pb_sv_GW at 900 eV": 55.5}, "error_in_%": {"Cr and Pb at 400 eV": -85.2, "Cr_pv and Pb_d at 400 eV": -43.0, "Cr_sv_GW and Pb_sv_GW at 900 eV": 3.8}}, {"distance_Å": 1.4, "all_electrons_eV": 34.55, "VASP_eV": {"Cr and Pb at 400 eV": 6.035, "Cr_pv and Pb_d at 400 eV": 22.69, "Cr_sv_GW and Pb_sv_GW at 900 eV": 35.18}, "error_in_%": {"Cr and Pb at 400 eV": -82.5, "Cr_pv and Pb_d at 400 eV": -34.3, "Cr_sv_GW and Pb_sv_GW at 900 eV": 1.8}}, {"distance_Å": 1.5, "all_electrons_eV": 21.93, "VASP_eV": {"Cr and Pb at 400 eV": 4.554, "Cr_pv and Pb_d at 400 eV": 16.71, "Cr_sv_GW and Pb_sv_GW at 900 eV": 22.12}, "error_in_%": {"Cr and Pb at 400 eV": -79.2, "Cr_pv and Pb_d at 400 eV": -23.8, "Cr_sv_GW and Pb_sv_GW at 900 eV": 0.9}}, {"distance_Å": 1.6, "all_electrons_eV": 13.53, "VASP_eV": {"Cr and Pb at 400 eV": 3.248, "Cr_pv and Pb_d at 400 eV": 11.74, "Cr_sv_GW and Pb_sv_GW at 900 eV": 13.64}, "error_in_%": {"Cr and Pb at 400 eV": -76.0, "Cr_pv and Pb_d at 400 eV": -13.3, "Cr_sv_GW and Pb_sv_GW at 900 eV": 0.8}}, {"distance_Å": 1.8, "all_electrons_eV": 4.03, "VASP_eV": {"Cr and Pb at 400 eV": 0.906, "Cr_pv and Pb_d at 400 eV": 4.151, "Cr_sv_GW and Pb_sv_GW at 900 eV": 4.117}, "error_in_%": {"Cr and Pb at 400 eV": -77.5, "Cr_pv and Pb_d at 400 eV": 3.0, "Cr_sv_GW and Pb_sv_GW at 900 eV": 2.2}}, {"distance_Å": 2.0, "all_electrons_eV": -0.297, "VASP_eV": {"Cr and Pb at 400 eV": -1.045, "Cr_pv and Pb_d at 400 eV": -0.142, "Cr_sv_GW and Pb_sv_GW at 900 eV": -0.231}}, {"distance_Å": 2.2, "all_electrons_eV": -2.098, "VASP_eV": {"Cr and Pb at 400 eV": -2.262, "Cr_pv and Pb_d at 400 eV": -1.998, "Cr_sv_GW and Pb_sv_GW at 900 eV": -2.041}}]}, "notes_on_the_results": {"doubts": ["CCSD(T) gave no result at 0.45 Å, as it or its Hartree–Fock run didn't converge, or its frozen orbitals had no gap above them in the smaller basis.", "At 0.5 Å a coupled-cluster amplitude is over 0.25, so one determinant describes the pair poorly, and MP2 and CCSD(T) are less sure there."]}, "run_times": ["a free atom's levels in PySCF, in r²SCAN and then Hartree–Fock, to choose its frozen core, 2 runs (1 atoms): 7 to 9 s each on 16 vCPUs (AMD EPYC).", "all-electron runs of a free atom in PySCF: a search of its configurations in r²SCAN, and then LDA, PBE0, ωB97M-V, Hartree–Fock, MP2 and CCSD(T), 2 runs (1 atoms): 36 to 93 s each on 16 vCPUs (AMD EPYC).", "all-electron runs of the pair at each distance in PySCF: a search of its configurations in r²SCAN, and then LDA, PBE0, ωB97M-V, Hartree–Fock, MP2 and CCSD(T) (2 atoms): 14,727 s on 32 vCPUs (Intel Xeon).", "a search of the pair's configurations, in all-electron Hartree–Fock in PySCF (2 atoms): 5,911 s on 32 vCPUs (Intel Xeon).", "all-electron runs of a free atom in PySCF, from each high-spin filling of its s and d orbitals: r²SCAN, LDA, PBE0, ωB97M-V, Hartree–Fock, MP2 and CCSD(T) (1 atoms): 90 s on 16 vCPUs (AMD EPYC).", "all-electron r²SCAN single points without spin in PySCF, of the pair and its atoms (2 atoms): 272 s on 16 vCPUs (AMD EPYC)."]}